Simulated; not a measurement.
{"formula": "K2TlF3", "space_group": "C2/m", "property": "refractive index and optical absorption", "method": {"name": "r²SCAN by independent particles, moved to HSE06's gap, without excitons, local fields, phonons or spin–orbit coupling", "program": "dft", "known_error": "In our tests on 54 crystals with direct gaps over 1.2 eV, it missed the refractive index measured below the gap by 3% on average, while Abbe numbers were about a quarter too high, and absorption near the edge was often only half the measured."}, "notes": ["If p, d or f levels of Tl form a band edge, spin–orbit coupling mixes them, which can brighten a weak or forbidden transition, though not one that parity forbids, and can shrink the spread between polarisations.", "The onsets share the error of HSE06's gap. In our tests on ten halides of Tl or Pb, HSE06 without spin–orbit coupling missed the measured gap by 0.3 eV on average, either way.", "In our tests on five halides of Tl or Pb, HSE06's gap with the coupling was 0.4 to 1.0 eV narrower than the measured one.", "Coordinates of k are in the reciprocal axes of the conventional cell.", "The remaining notes are on the crystal's structure and ground state.", "Without spin–orbit coupling, the gap in r²SCAN of a halide of Tl or Pb is typically about 10% too narrow.", "With spin–orbit coupling a gap in r²SCAN is usually too narrow, so it needn't be nearer the real one than the gap without."], "caution": "Some of these results are doubtful; see the notes after them.", "values": {"refractive_index_at_long_wavelengths": 1.64, "electronic_permittivity": 2.69, "refractive_index_at_589_nm": 1.67, "refractive_index_at_589_nm_by_polarisation": {"perpendicular to the ab plane": 1.65, "along a": 1.68, "along b": 1.68}, "birefringence_at_long_wavelengths": 0.019, "birefringence_at_589_nm": 0.025, "abbe_number": 30, "onset_of_direct_absorption_at_1_per_μm_eV": 5.28, "onset_above_band_gap_eV": 0.32, "onset_of_direct_absorption_at_10_per_μm_eV": 5.36, "direct_absorption_at_589_nm_per_μm": 0, "efficiency_of_an_ideal_solar_cell_0.5_μm_thick_by_direct_absorption_percent": 0.0}, "structure": {"cell": {"a": 6.606, "b": 11.439, "c": 6.64, "beta": 109.39}, "sites": [["K", "2a", 0, 0, 0], ["K", "2d", 0, 0.5, 0.5], ["K", "4g", 0, 0.332, 0], ["Tl", "4h", 0, 0.1664, 0.5], ["F", "4i", 0.2617, 0, 0.7594], ["F", "8j", 0.2493, 0.3377, 0.7605]], "relaxed_in": "r²SCAN", "starting_structure": "a calculated one from the Alexandria database"}, "ground_state": {"method": "r²SCAN", "program": "dft", "energy_above_hull_meV_per_atom": 19, "magnetic_order": "none"}, "notes_on_the_results": {"notes": ["Every transition is moved up by 0.73 eV, which makes the least direct gap 5.11 eV, as in HSE06. The band gap in HSE06 is 4.96 eV, and without phonons nothing is absorbed between the two.", "The transition across r²SCAN's least direct gap, at the zone-boundary point k = (0, 0, 0.5), is forbidden or nearly so: its Kane energy 2|p|²/m is under 0.01 eV. The first transition at that point whose mean Kane energy is 1 eV or more lies 0.52 eV higher.", "Some polarisation reaches 1 per μm at 5.27 eV, and at 5.62 eV all of them do, a spread of 0.35 eV. The first polarisation lies along b and the last perpendicular to the ab plane, 90° apart.", "Up to 12 eV, the mean ε₂, smoothed by 0.1 eV, has 5 peaks, of which the lowest in energy and the most prominent are 3.8 at 5.7 eV, 3.2 at 7.2 eV, 2.0 at 9.5 eV and 1.5 at 10.6 eV.", "Spin–orbit coupling, which is left out, narrows the least direct gap by 0.17 eV, and may move the onsets by as much."]}, "run_times": {"this_property": ["HSE06 single point with band energies (12 atoms, 3×3×3 k-mesh, bands at 8 k-points): 13 s on 16 vCPUs (Intel Xeon).", "r²SCAN single point with independent-particle optics (12 atoms, 84 k-points, 99 bands, k·p interpolation between the k-points): 58 s on 4 vCPUs (Intel Xeon).", "r²SCAN single point with independent-particle optics (12 atoms, 84 k-points, 1 k-point for the optics, 25 empty bands): 20 s on 4 vCPUs (Intel Xeon).", "Together these used 8.7 vCPU-minutes."]}}